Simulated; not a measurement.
{"formula": "Cs2TlCuBr5", "space_group": "Cmc2_1", "property": "orbital make-up of the electronic states", "method": {"name": "r²SCAN+U+rVV10 (U = 3 eV on Cu), with Löwdin's projections of the states", "program": "our DFT code", "known_error": "In our tests on eleven compounds of Cr to Ni, VASP's U, which acts on other orbitals than our DFT code's, gave the d states 1 to 9 points more of the valence edge, in one made the lowest empty state another band's, and moved the d states' centre up by up to 0.4 eV and the anion's p down by up to 0.6 in the five where those were compared, while another choice of orbitals often changes a share by 10 to 60% of itself."}, "notes": ["Our DFT code projects the states on free atoms' orbitals, made orthogonal by Löwdin's method, and our own script averages over energy, so counts and shares are approximate.", "A shell's centre is the mean energy of the middle 80% of its filled states, over all its element's atoms, and its marks are the means around their 10% and 90% points. Its count includes its share of the bonds, so a formally empty shell has one too.", "Energies are from the valence-band top, and states are counted down to −12 eV, or −17 for Cs 5p, Tl 6s, Tl 6p and Br 4p. A shell may have gaps between its marks, so its centre is a mean and needn't be a level. Weight in a distant band can pull a mark far out, and the centre too.", "The U lowers the filled states of the shell that it acts on and raises the empty ones, so these figures depend on its size.", "The shares of the highest filled and the lowest empty state are means over any states that are degenerate with them. Those within 0.3 eV can differ, since a flatter band nearby can outweigh that state.", "The rest of the states lies in shells that aren't named, such as most elements' outer s, or in no orbital, as between the atoms. Most metals' empty p shells aren't projected on, so their neighbours' counts and shares take in part of that weight.", "The empty d shell of Cs isn't projected on, so the other atoms' shares take in part of that weight.", "These states are calculated without spin–orbit coupling, which would split Br 4p, Cs 5p and Tl 6p.", "The remaining notes are on the crystal's structure and ground state.", "r²SCAN+U+rVV10 can choose the wrong magnetic order, or give one to a crystal that really has none."], "caution": "The crystal's structure or ground state is in some doubt; see the notes after the results.", "values": {"filled_shells": {"Cs 5p": {"electrons_per_atom": 6.0, "centre_eV": -7.3, "lower_mark_eV": -7.5, "upper_mark_eV": -7.0}, "Tl 6s": {"electrons_per_atom": 1.7, "centre_eV": -4.33, "lower_mark_eV": -5.7, "upper_mark_eV": -0.1}, "Tl 6p": {"electrons_per_atom": 1.1, "centre_eV": null, "lower_mark_eV": null, "upper_mark_eV": -2.0}, "Cu 3d": {"electrons_per_atom": 9.8, "centre_eV": -1.54, "lower_mark_eV": -3.0, "upper_mark_eV": -0.4}, "Br 4p": {"electrons_per_atom": 5.5, "centre_eV": -2.06, "lower_mark_eV": -3.6, "upper_mark_eV": -0.7}}, "shares_within_0.3_eV_of_the_valence_band_top_percent": {"Br 4p": 54, "Cu 3d": 30, "Tl 6s": 14, "the rest": 2}, "shares_within_0.3_eV_of_the_conduction_band_bottom_percent": {"Br 4p": 59, "Tl 6s": 29, "Cu 3d": 9, "the rest": 3}, "shares_of_the_highest_filled_state_percent": {"Br 4p": 61, "Tl 6s": 29, "Cu 3d": 7, "the rest": 2}, "shares_of_the_lowest_empty_state_percent": {"Br 4p": 57, "Tl 6s": 22, "Cu 3d": 17, "the rest": 4}}, "structure": {"cell": {"a": 4.461, "b": 19.55, "c": 14.842}, "sites": [["Cs", "4a", 0, 0.1172, 0], ["Cs", "4a", 0, 0.1352, 0.3577], ["Tl", "4a", 0, 0.1901, 0.6657], ["Cu", "4a", 0, 0.4497, 0.2867], ["Br", "4a", 0, 0.036, 0.7059], ["Br", "4a", 0, 0.3022, 0.0301], ["Br", "4a", 0, 0.323, 0.3133], ["Br", "4a", 0, 0.3382, 0.6774], ["Br", "4a", 0, 0.4911, 0.9268]], "relaxed_in": "r²SCAN+U+rVV10 (U = 3 eV on Cu)", "starting_structure": "a calculated one from the Alexandria database"}, "ground_state": {"method": "r²SCAN+U+rVV10", "program": "our DFT code", "energy_above_hull_meV_per_atom": 76, "magnetic_order": "antiferromagnetic"}, "notes_on_the_results": {"notes": ["Part of Tl 6p lies far down, among the s bands, which pull its lower mark down to −14.5 eV, and can pull its centre too, which comes out at −5.23 eV, so neither is given as a value.", "The highest energy at which Cs 5p holds most of the states is −7.05 eV, and the next band begins 1.45 eV above that.", "The remaining notes are on the crystal's structure and ground state.", "The ground state's band edges weren't searched for again with spin–orbit coupling, so its gap with that may be too wide.", "Where a spin is spread over several atoms, as here, the gap in r²SCAN+U+rVV10 was mostly from a tenth to nearly all of HSE06's in our tests."]}, "run_times": {"this_property": ["Our DFT code, r²SCAN+U+rVV10 single point with density of states (36 atoms, 63 k-points, 156-point k-mesh for the density of states, spin-polarised): 14 min on 16 vCPUs (Intel Xeon)."]}}